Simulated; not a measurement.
{"formula": "W2FeNi6", "space_group": "C2/m", "property": "electric field gradients and quadrupole couplings", "method": {"name": "r²SCAN", "program": "our DFT code", "known_error": "In our tests on 74 crystals, none a known magnet or with a U, 83 quadrupole couplings lay typically 10% from the measured ones, but small ones can be far off, and in four salts with nearly degenerate d orbitals Fe's Mössbauer splittings were mostly 1.6 to 3 times too large."}, "notes": ["The gradients are for atoms at rest. Vzz is the tensor's principal value of largest size. A coupling is the size of eQVzz/h, for the isotope's tabulated quadrupole moment Q (Stone, IAEA, INDC(NDS)-0833, 2021). A site's number counts its element's sites in the structure's order.", "Spin–orbit coupling is left out, which can move the gradients at and beside W. In our tests it moved some heavy elements' by next to nothing, and Bi's in Bi₂Se₃ by over half.", "We haven't compared a gradient at W with measurement, so the known error doesn't cover it.", "The gradients are those of the magnetic state, whose order, uneven filling of the orbitals or slight distortion can give a site a gradient or an asymmetry that the structure's symmetry forbids. Where it makes a site's atoms differ, the largest is given. An NQR line leaves out the hyperfine field of that order, which would split it.", "The remaining notes are on the crystal's structure and ground state.", "r²SCAN puts the magnetic metals Cr, Fe and Co too low in energy beside many of their compounds, so one that has been made can seem unstable, most of all where that element is among its competing phases.", "r²SCAN can give a metal moments that are too large, or that the real one lacks, and can choose the wrong order."], "caution": "Some of these results are doubtful; see the notes after them.", "structure": {"cell": {"a": 10.853, "b": 3.558, "c": 5.741, "beta": 108.81}, "sites": [["W", "4i", 0.4389, 0, 0.6761], ["Fe", "2a", 0, 0, 0], ["Ni", "4i", 0.1099, 0, 0.6678], ["Ni", "4i", 0.2238, 0, 0.3317], ["Ni", "4i", 0.3327, 0, 0.0013]], "relaxed_in": "r²SCAN", "starting_structure": "a calculated one from the Alexandria database"}, "values": {"sites": {"W": {"Vzz_1e21_V_per_m2": -3.38, "asymmetry": 0.13}, "Fe": {"Vzz_1e21_V_per_m2": 0.13, "asymmetry": 0.37}, "Ni1": {"Vzz_1e21_V_per_m2": 1.72, "asymmetry": 0.38, "Vzz_axis": "along b", "isotope": "61Ni", "quadrupole_coupling_size_MHz": 6.75, "highest_NQR_line_MHz": 3.46}, "Ni2": {"Vzz_1e21_V_per_m2": -1.78, "asymmetry": 0.61, "Vzz_axis": "towards a neighbouring Ni", "isotope": "61Ni", "quadrupole_coupling_size_MHz": 6.99, "highest_NQR_line_MHz": 3.7}, "Ni3": {"Vzz_1e21_V_per_m2": 1.36, "asymmetry": 0.59, "Vzz_axis": "at 34° to its shortest bond (to W)", "isotope": "61Ni", "quadrupole_coupling_size_MHz": 5.34, "highest_NQR_line_MHz": 2.82}}}, "ground_state": {"method": "r²SCAN", "program": "our DFT code", "energy_above_hull_meV_per_atom": 145, "magnetic_order": "antiferromagnetic"}, "notes_on_the_results": {"notes": ["By Löwdin's projections, Ni1's d orbitals hold 8.79 electrons, and dxy + dx²−y² − (dxz + dyz)/2 − dz² is +0.06, with z along the axis of Vzz; Ni2's d orbitals hold 8.81 electrons, and dxy + dx²−y² − (dxz + dyz)/2 − dz² is −0.06, with z along the axis of Vzz; Ni3's d orbitals hold 8.81 electrons, and dxy + dx²−y² − (dxz + dyz)/2 − dz² is +0.04, with z along the axis of Vzz. These counts move charge from anions to cations, so they compare only between sites with like neighbours, and to about 0.03 electron. A positive imbalance makes Vzz more positive, but uneven p orbitals, which aren't counted, often outweigh it.", "The gradient at Ni1, Ni2 and Ni3 is less sure than the known error says. In our repeats of gradients over 0.3 × 10²¹ V/m² that passed our other checks, our DFT code's and VASP's sizes differed by over a quarter at 17 of 48 sites of Ni and 12 of 44 of Ir, against 4% of all others.", "At W and Fe, a coarser mesh of k-points may change the gradient by up to a quarter, or by 0.04 × 10²¹ V/m² where it is small."]}, "run_times": {"this_property": ["Our DFT code, r²SCAN single point with electric field gradients, 2 runs (18 atoms, spin-polarised): 2.6 min (540 k-points) and 4.6 min (972 k-points) on 16 vCPUs (AMD EPYC).", "Our DFT code, r²SCAN single point (18 atoms, 450 k-points, spin-polarised): 3.2 min on 16 vCPUs (AMD EPYC).", "Together these used 2.8 vCPU-hours."]}}